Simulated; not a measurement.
{"formula": "Pr2NCl3", "space_group": "Ibam", "property": "Seebeck coefficient against doping and temperature", "of": {"carriers": "holes"}, "method": {"name": "Boltzmann equation at a constant relaxation time, on r²SCAN's bands with spin–orbit coupling", "program": "VASP 6.6.1 and BoltzTraP2 26.3.1", "known_error": "In our only tests with gaps over 1 eV in r²SCAN, on three oxides and TiCoSb, whose gaps reach 2.2 eV, it fell short of all 14 measured coefficients, typically by a third."}, "notes": ["The bands are VASP's, with its own PAW files, since our DFT code can't give spin–orbit coupling with the PAW files that we made to hold 4f in the core. So their gap without the coupling can differ from the ground state's.", "BoltzTraP2 interpolated the bands from 217 k-points that symmetry leaves distinct, and misses further points near the edges by about 1 meV.", "Each mass is that of one parabolic band with as many holes and the same conductivity or Seebeck coefficient.", "The values without an axis are for grains of all orientations side by side.", "While one sign of carrier conducts, the coefficient depends on how the relaxation time changes with energy, and not on its length. The second set of values has scattering in proportion to the density of states, which in doped crystals missed measurements by more, nearly always falling short, and sometimes had the wrong sign.", "Doping only moves the Fermi level in the static crystal's bands, which is crude at 10²¹ per cm³. Phonon drag and polarons are left out, and whether the crystal can be so doped or so heated isn't calculated.", "The remaining notes are on the crystal's structure and ground state.", "Pr is calculated as trivalent, with its 4f electrons held in the core, so their moment and levels are left out. Its PAW file is pslibrary's, regenerated with an added f projector that was set by agreement with VASP.", "The gap in r²SCAN is usually too narrow, but the 4f levels that are left out, above all Pr's and Tb's, can really lie inside a wide gap, and make the real one narrower still."], "caution": "Some of these results are doubtful; see the notes after them.", "structure": {"cell": {"a": 6.882, "b": 13.656, "c": 6.196}, "sites": [["Pr", "8j", 0.1769, 0.0933, 0], ["N", "4a", 0, 0, 0.25], ["Cl", "4b", 0.5, 0, 0.25], ["Cl", "8j", 0.1805, 0.7987, 0]], "relaxed_in": "r²SCAN", "starting_structure": "a calculated one from the Materials Project"}, "values": {"net_doping_per_cm3": [1e+18, 1e+19, 1e+20, 1e+21], "seebeck_coefficient_microvolt_per_K": {"300 K": [725, 526, 331, 145], "600 K": [790, 592, 394, 196], "900 K": [820, 622, 423, 224]}, "seebeck_coefficient_with_scattering_by_density_of_states_microvolt_per_K": {"300 K": [610, 413, 227, 95], "600 K": [738, 540, 343, 162], "900 K": [790, 591, 394, 201]}, "seebeck_coefficient_by_axis_microvolt_per_K": {"a": {"300 K": [719, 522, 328, 155], "600 K": [794, 595, 397, 200], "900 K": [816, 618, 419, 219]}, "b": {"300 K": [708, 510, 315, 135], "600 K": [790, 592, 394, 200], "900 K": [829, 631, 433, 236]}, "c": {"300 K": [737, 538, 340, 144], "600 K": [788, 590, 391, 192], "900 K": [818, 620, 421, 222]}}, "conductivity_over_relaxation_time_1e18_per_ohm_m_s": {"300 K": [0.0089, 0.089, 0.87, 7.6], "600 K": [0.0062, 0.062, 0.62, 5.7], "900 K": [0.0048, 0.048, 0.47, 4.4]}, "conductivity_over_relaxation_time_by_axis_1e18_per_ohm_m_s": {"a": {"300 K": [0.0084, 0.084, 0.81, 6.9], "600 K": [0.006, 0.059, 0.59, 5.5], "900 K": [0.0045, 0.045, 0.45, 4.2]}, "b": {"300 K": [0.0062, 0.062, 0.6, 4.8], "600 K": [0.004, 0.04, 0.4, 3.6], "900 K": [0.0031, 0.031, 0.31, 2.9]}, "c": {"300 K": [0.012, 0.12, 1.2, 11], "600 K": [0.0087, 0.087, 0.87, 8.0], "900 K": [0.0066, 0.066, 0.65, 6.1]}}, "fermi_level_below_the_valence_band_top_eV": {"300 K": [-0.15, -0.09, -0.02, 0.05], "600 K": [-0.36, -0.24, -0.12, 0.01], "900 K": [-0.6, -0.42, -0.24, -0.05]}, "conductivity_mass_in_electron_masses": {"300 K": [3.2, 3.2, 3.2, 3.7], "600 K": [4.5, 4.5, 4.6, 5.0], "900 K": [5.9, 5.9, 6.0, 6.4]}, "seebeck_mass_in_electron_masses": {"300 K": [6.0, 6.0, 6.0, 5.8], "600 K": [5.0, 5.0, 5.0, 4.7], "900 K": [4.2, 4.2, 4.2, 3.9]}, "highest_power_factor_over_relaxation_time_1e10_W_per_m_K2_s": {"300 K": 17, "600 K": 22, "900 K": 22}, "doping_at_that_power_factor_per_cm3": {"300 K": 7e+20, "600 K": 1e+21, "900 K": 1e+21}, "seebeck_coefficient_at_that_power_factor_microvolt_per_K": {"300 K": 172, "600 K": 196, "900 K": 224}, "gap_of_these_bands_eV": 3.72}, "ground_state": {"method": "r²SCAN", "program": "our DFT code", "energy_above_hull_meV_per_atom": 0, "magnetic_order_without_4f_moments": "none"}, "notes_on_the_results": {"notes": ["The bands have a gap of 3.72 eV, against a gap of 3.74 eV without spin–orbit coupling. The 4f electrons of Pr are held in the core. That leaves out their moments, which would scatter the carriers, and their levels, which may lie in the gap and trap them.", "Within 0.3 eV of their top, the valence bands have maxima at Γ (one valley), at the zone-boundary point k = (0.5, 0.5, 0) (one valley, 0.02 eV lower), at a point near k = (0, 0.99, 0.37) (2 valleys, 0.06 eV lower), at a point near k = (0, 0.01, 0.57) (2 valleys, 0.09 eV lower) and further off at other points. Here k is in the reciprocal axes of the conventional cell. Valleys with a barrier of under 15 meV between them count as one.", "The highest power factor is sought among the dopings of 10¹⁷ to 10²¹ per cm³ that give the coefficient the carriers' own sign, and leave the Fermi level within 0.5 eV of the gap. At 600 and 900 K it is still rising at one of those limits."]}, "run_times": {"this_property": ["VASP, r²SCAN single point, 2 runs (12 atoms): 77 s (16 k-points, light settings) and 2.9 min (75 k-points) on 4 vCPUs (AMD EPYC).", "VASP, r²SCAN single point with band energies (12 atoms, 32 k-points, bands at 71 k-points): 6.1 min on 4 vCPUs (AMD EPYC).", "VASP, r²SCAN+SOC single point with band energies, 3 runs (12 atoms, 32 k-points): from 16 min (bands at 30 k-points) to 50 min (bands at 121 k-points) on 16 vCPUs, summing to 97 min.", "BoltzTraP2, band interpolation and Boltzmann transport (12 atoms, 12 bands, 217 irreducible k-points): 5 s on 4 vCPUs (Intel Xeon).", "BoltzTraP2, band interpolation and search for valleys (12 atoms, 12 bands, 217 irreducible k-points): 2 s on 4 vCPUs (Intel Xeon).", "Together these used 27 vCPU-hours."]}}